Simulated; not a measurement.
{"formula": "Sr2TlSi2", "space_group": "Cmmm", "property": "orbital make-up of the electronic states", "method": {"name": "r²SCAN, with Löwdin's projections of the states", "program": "our DFT code", "known_error": "In our tests on 61 crystals, our DFT code and VASP agreed within 0.05 eV on a centre and 1 point on a share nine times in ten, but another choice of orbitals often changes a share by 10 to 60% of itself, and typically moves a centre by 0.1 eV, or by 0.3 for an early metal's d and 0.7 for a metal's p."}, "notes": ["Our DFT code projects the states on free atoms' orbitals, made orthogonal by Löwdin's method, and our own script averages over energy, so counts and shares are approximate.", "A shell's centre is the mean energy of the middle 80% of its filled states, over all its element's atoms, and its marks are the means around their 10% and 90% points. Its count includes its share of the bonds, so a formally empty shell has one too.", "Energies are from the Fermi level, and states are counted down to −17 eV. A shell may have gaps between its marks, so its centre is a mean and needn't be a level. Weight in a distant band can pull a mark far out, and the centre too.", "Densities of states are of both spins, and are converged to about 5%, except beside narrow peaks and in dips. Those at the Fermi level are averaged over about 0.1 eV, so beside a steep edge they take in its tail.", "The rest of the states lies in shells that aren't named, such as most elements' outer s, or in no orbital, as between the atoms. Most metals' empty p shells aren't projected on, so their neighbours' counts and shares take in part of that weight.", "The empty d shell of Sr is projected on for the shares, and not for the counts.", "The d shell of Sr is wide enough to take in part of the neighbours' states, so its weight at the Fermi level can be too high.", "These states are calculated without spin–orbit coupling, which would split Tl 6p."], "structure": {"cell": {"a": 3.919, "b": 15.794, "c": 4.529}, "sites": [["Sr", "4i", 0, 0.1314, 0], ["Tl", "2c", 0.5, 0, 0.5], ["Si", "4j", 0, 0.2927, 0.5]], "relaxed_in": "r²SCAN", "starting_structure": "a calculated one, made by putting other elements into a structure from the Materials Project or the Crystallography Open Database and relaxing it with the learned potential PET-OMat"}, "values": {"filled_shells": {"Tl 6s": {"electrons_per_atom": 1.7, "centre_eV": -6.34, "lower_mark_eV": -7.4, "upper_mark_eV": -3.1}, "Tl 6p": {"electrons_per_atom": 2.3, "centre_eV": -1.41, "lower_mark_eV": -4.7, "upper_mark_eV": -0.3}, "Si 3p": {"electrons_per_atom": 3.3, "centre_eV": -2.68, "lower_mark_eV": -6.8, "upper_mark_eV": -0.7}}, "states_at_the_fermi_level_per_eV_per_atom": 0.4, "mean_states_per_eV_per_atom_in_ranges_from_the_fermi_level": {"−1.5 to 0 eV": 0.52, "−0.3 to 0 eV": 0.43, "0 to 0.3 eV": 0.39, "0 to 1.5 eV": 0.41}, "shares_at_the_fermi_level_percent": {"Sr 4d": 36, "Si 3p": 30, "Tl 6p": 24, "Tl 6s": 3, "the rest": 6}, "states_at_the_fermi_level_per_eV_per_atom_of_its_element": {"Sr 4d": 0.36, "Tl 6s": 0.064, "Tl 6p": 0.49, "Si 3p": 0.3}}, "ground_state": {"method": "r²SCAN", "program": "our DFT code", "energy_above_hull_meV_per_atom": 15, "magnetic_order": "none"}, "notes_on_the_results": {"notes": ["Within 1.5 eV of the Fermi level the density of states, per eV and atom and averaged over about 0.1 eV, is highest (0.63) at −1.15 eV. Within 1.5 eV of the Fermi level it is lowest (0.38) at +0.25 eV."]}, "run_times": {"this_property": ["Our DFT code, r²SCAN single point with density of states, 2 runs (5 atoms, 648 k-points, 4,335-point k-mesh for the density of states): 28 to 43 s each on 16 vCPUs (Intel Xeon).", "Of these, the runs added for the analysis of the shells (methods run: r²SCAN) used 7.5 vCPU-minutes.", "Of these, the runs added for the analysis of the Fermi level (methods run: r²SCAN) used 11 vCPU-minutes.", "A calculation may also rest on runs that weren't added for it."]}}